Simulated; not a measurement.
{"formula": "Ba2HfOS3", "space_group": "Immm", "property": "large polarons", "method": {"name": "r²SCAN, by Fröhlich's model and Feynman's solution of it, from the band masses, the Born charges and the vibrations at Γ", "program": "dft", "known_error": "In our tests on six simple semiconductors and halides, the electrons' coupling lay within 20% of the value that follows from measurements in five (listed by Devreese, arXiv:cond-mat/0004497) and was half of it in CuCl (whose measured phonon we took from memory), and holes, edges of d or f bands and compounds of Pb, Bi or Po weren't tested."}, "notes": ["Spin–orbit coupling is left out. Where an edge is made of the levels of Hf, other than s levels, it can change that carrier's mass severalfold, and the other values change with the mass.", "Masses are in electron masses, at the polar phonons' energy from each band edge, and α is the Fröhlich coupling. The model leaves out short-range forces, which can trap a carrier whatever its α.", "The remaining notes are on the crystal's structure and ground state.", "The gap in r²SCAN is typically 20 to 30% too narrow, by our tests."], "caution": "Some of these results are doubtful; see the notes after them.", "values": {"electron_frohlich_coupling": null, "electron_polaron_binding_meV": null, "electron_polaron_mass_m_e": null, "hole_frohlich_coupling": null, "hole_polaron_binding_meV": null, "hole_polaron_mass_m_e": null, "mean_longitudinal_polar_phonon_meV": null}, "structure": {"cell": {"a": 4.142, "b": 5.037, "c": 16.272}, "sites": [["Ba", "4i", 0, 0, 0.3543], ["Hf", "2a", 0, 0, 0], ["O", "2b", 0, 0.5, 0.5], ["S", "2d", 0.5, 0, 0.5], ["S", "4i", 0, 0, 0.16]], "relaxed_in": "r²SCAN", "starting_structure": "a calculated one from the Alexandria database"}, "ground_state": {"method": "r²SCAN", "program": "dft", "energy_above_hull_meV_per_atom": 53, "magnetic_order": "none"}, "notes_on_the_results": {"notes": ["A polar vibration is so soft that the coupling depends on small errors in the forces. The lowest polar one lies at 16 cm⁻¹, and its kinetic energy is 36% Ba, 29% Hf and 26% O. Adding (2.5 meV)² to the square of each vibration's energy changes the coupling by more than our limit of 8%.", "ε∞ is 5.39 and ε₀ is too large to be sure of, and 1/ε∞ − 1/ε₀, as a mean over directions, is 0.167. The longitudinal polar modes that screen most lie between 5 and 61 meV. One mean stands for them only roughly. Of all this, only ε∞ counts as a value.", "Electrons, at Γ: the conductivity mass is 0.61, and α uses ⟨√m⟩² = 0.68. Summed over the polar modes, α is 3.21, and with a mean phonon of 31 meV the length √(ħ/2mω) is 13.5 Å. The polaron is bound by 103 meV, and its mass is 1.4. With the band's anisotropy, the coupling is taken to add to the polaron's mass as α = 3.66 would in a round band. By direction and band, the masses run from about 0.37 to 1.8 or more, so one mass stands for them only roughly. None of these numbers for the electrons counts as a value, since they rest on that soft vibration.", "Holes, at Γ: the conductivity mass is 0.70, and α uses ⟨√m⟩² = 0.81. Summed over the polar modes, α is 3.56, and with a mean phonon of 29 meV the length √(ħ/2mω) is 12.8 Å. The polaron is bound by 108 meV, and its mass is 1.9. With the band's anisotropy, the coupling is taken to add to the polaron's mass as α = 4.15 would in a round band. By direction and band, the masses run from about 0.36 to 1.8 or more, so one mass stands for them only roughly. None of these numbers for the holes counts as a value, since they rest on that soft vibration.", "The lowest vibration at Γ, at 16 cm⁻¹, is too near zero to tell whether the crystal would distort."]}, "run_times": {"this_property": ["r²SCAN DFPT Γ-point phonons, permittivity and Born charges with their ground state (7 atoms, 100 k-points, further k-points of its own for the field's response): 32 s on 16 vCPUs (Intel Xeon).", "r²SCAN DFPT Γ-point phonons with their ground state (7 atoms, 392 k-points): 41 s on 16 vCPUs (Intel Xeon).", "r²SCAN single point with band energies, 3 runs (7 atoms, 64 k-points): from 12 s (bands at 21 k-points) to 16 s (bands at 56 k-points) on 4 vCPUs (Intel Xeon), summing to 40 s.", "Together these used 22 vCPU-minutes."]}}